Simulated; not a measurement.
{"formula": "Sc4Rh2Pd", "space_group": "R-3m", "property": "surface energy and work function", "of": {"face": "(0 1 -1 2)", "termination": "half a plane of Pd, with 2 Sc at 0.92 Å beneath it as cut"}, "method": {"name": "r²SCAN on a slab", "program": "dft", "known_error": "In our r²SCAN tests, work functions were 0.2 eV too low on average and up to 0.7 (37 faces of 16 crystals), and five elements' mean surface energies within 21% of measurement; compounds' are untested."}, "notes": ["The surface stress is rough: in our test on one face of a metal, it went from 0.8 to 1.9 N/m with the mesh and the thickness.", "The cut leaves half of one plane on each side, and a face that ends in a whole plane can have very different values.", "The cut breaks 16.8 Sc–Sc (3.14 to 3.32 Å), 11.2 Sc–Pd (2.81 to 2.84 Å), 11.2 Sc–Rh (2.74 to 2.82 Å) and 8.4 Rh–Pd (3.18 Å) bonds per nm², for the two new faces together.", "The slab is bare and stoichiometric. A learned potential (PET-OMat) chose its cut and starting positions, from which r²SCAN relaxed it. A reconstruction may have been missed, and no other thickness was tried."], "structure": {"cell": {"a": 4.541, "c": 22.188}, "sites": [["Sc", "6c", 0, 0, 0.1279], ["Sc", "6c", 0, 0, 0.3793], ["Rh", "6c", 0, 0, 0.2522], ["Pd", "3a", 0, 0, 0]], "relaxed_in": "r²SCAN", "starting_structure": "a calculated one from the Alexandria database", "slab": {"atoms": 56, "thickness_A": 14.8, "surface_cell": {"a": 7.85, "b": 9.08, "gamma": 90.0}}}, "values": {"surface_energy_J_per_m2": 1.41, "work_function_eV": 3.17, "tensile_surface_stress_averaged_over_directions_N_per_m": 2.5, "outer_atoms_move_out_from_slab_middle_A": {"Pd": -0.34}}, "ground_state": {"method": "r²SCAN", "program": "dft", "energy_above_hull_meV_per_atom": 36, "magnetic_order": "none"}, "notes_on_the_results": {"notes": ["Another cut of this face gives 1.42 J/m², as the mean of its two sides."]}, "run_times": {"this_property": ["The learned potential PET-OMat, first guess at the structure, which DFT may not use (7 atoms): 8 s on 4 vCPUs (AMD EPYC).", "The learned potential PET-OMat, screening and relaxations of candidate slabs, 3 runs (at most 112 atoms): from 35 s (1 face) to 2.0 min (14 faces) on 16 vCPUs, summing to 3.3 min.", "r²SCAN relaxation in a fixed cell, 4 runs (cell with vacuum, 4 steps): from 10 s (14 atoms, 64 k-points) to 2.6 min (56 atoms, 20 k-points) on 16 vCPUs (Intel Xeon), summing to 4.9 min.", "r²SCAN single point, 4 runs: from 32 s (14 atoms, 144 k-points, cell with vacuum) to 2.5 min (7 atoms, 1,512 k-points) on 4 vCPUs (Intel Xeon), summing to 6.2 min.", "r²SCAN single point, 4 runs: from 45 s (28 atoms, 84 k-points, cell with vacuum) to 72 s (56 atoms, 42 k-points, cell with vacuum) on 16 vCPUs, summing to 4.2 min.", "Together these used 3.7 vCPU-hours.", "These runs were for 4 cuts of its faces together."]}}